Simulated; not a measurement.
{"formula": "ZrO2", "space_group": "P2_1/c", "property": "a dopant's or impurity's charge states, levels and formation energy", "of": {"defect": "interstitial Zn"}, "series": ["Guests between the atoms in ZrO2 (P2_1/c)", "Zn between the atoms in different crystals"], "results": {"r²SCAN": {"method": {"name": "r²SCAN supercell at one k-point, searched from several starting structures in PBEsol, corrected for its size, and set against HSE06's band edges, with the energies of the states that are stable or nearly so from a larger supercell of 144 atoms", "program": "VASP 6.6.1 for the supercells and the alignment of the band edges, and our DFT code for the host's permittivities, gap in HSE06 and competing phases, with our own scripts for the search, the relaxations and the size correction", "known_error": "As it's run here, against 10 measured levels of interstitials (all in Si or Ge), this method was 0.08 eV off on average, or 7% of the gap (18% at worst), where guessing mid-gap is 27% off. Any that it didn't find in the gap (2) count as at its edge. That passed our mark. The tests of the method as it's run here weren't blind: the calculation, and our rules for which values count, were refined after results on those cases had been seen, though nothing was fitted to them. Formation energies were checked only for 8 interstitial 3d metals in Si, and were 0.43 eV (16%) from measured ones on average, and mostly too low.", "formation_energies": "They are VASP's, all lowered by 0.11 eV, which is our DFT code's difference from it on single points at a charge of +2, each with its own elements. That is because VASP's PAW files here are lighter."}, "values": {"host_band_gap_in_HSE06_eV": 5.21, "stable_charges": [2, 0], "further_charges_may_be_stable": true, "transition_levels": [{"charges": "+2/0", "above_valence_band_eV": 4.09, "below_conduction_band_eV": 1.12}], "formation_energy_with_fermi_level_at_valence_band_top_eV": {"+2": -3.84, "+1": 0.55, "0": 4.34}, "formation_energy_with_fermi_level_in_mid_gap_eV": 1.37, "growth_for_these_energies": {"favours_the_defect": "most", "chemical_potentials_from_elements_at_0_K_eV": {"Zn": 0.0}, "in_equilibrium_with": ["elemental Zn"]}, "capture_of_a_carrier": {"charge_before": 0, "captures": "hole", "zero_phonon_line_eV": 3.79, "relaxation_energy_eV": 0.96, "mean_phonon_energy_meV": 63, "huang_rhys_factor": 15.3, "classical_barrier_to_nonradiative_capture_eV": 2.08, "emission_peak_if_radiative_eV": 2.83, "emission_width_at_300_K_eV": 0.63}}, "bader_charges": {"method": "Bader's partition of r²SCAN's density in our DFT code, on VASP's structures and spins, in units of e. They are usually much smaller than formal charges.", "by_the_cell's_charge": {"+2": {"guest": 1.24, "nearest_neighbours": [{"element": "O", "count": 5, "mean_charge": -1.33, "in_the_perfect_crystal": -1.33}]}, "0": {"guest": 0.48, "nearest_neighbours": [{"element": "O", "count": 4, "mean_charge": -1.35, "in_the_perfect_crystal": -1.34}]}}}, "second_code": {"method": "Our DFT code repeated the stable states in r²SCAN as single points on VASP's structures and spins, with its own PAW files and its own energies of the elements. It then searched each for a lower electronic state, with the spin free and the atoms held. The structures, the band edges, any change in a larger supercell and any hydrogen-like estimate are taken from the first calculation, so those aren't checked.", "levels_above_valence_band": {"(+2/0)": {"VASP_eV": 4.09, "dft_eV": 4.11, "difference_as_percent_of_the_gap": 0.4}}, "formation_energy_from_the_elements_in_mid_gap": {"VASP_eV": 1.47, "dft_eV": 1.37, "difference_as_percent": -7.2}, "search_by_charge": {"+2": "It found no state more than 0.05 eV lower.", "0": "It found no state more than 0.05 eV lower."}}, "g0w0": {"method": "Our DFT code ran G₀W₀ from r²SCAN, without spin–orbit coupling, on the host's own cell, with a k-mesh of 3×3×3, and on the defect's closed shells, with the supercell's 72 sites and one k-point. A closed shell's quasiparticle gives the level with the atoms held, and our own code corrects that for the cell's size, taking its charge as a point. VASP's energy of the relaxation that follows is added where an electron leaves, and subtracted where one arrives. A level that takes several electrons at once is the mean of its steps. These levels weren't converged in the cell's size or checked against measurements, and a d or f level can depend strongly on the functional from which G₀W₀ starts.", "host's_gap_eV": 5.5, "levels": {"(+2/0)": {"r²SCAN's_level_as_percent_of_HSE06's_gap": 79, "G₀W₀'s_level_above_its_valence_band_eV": 4.27, "as_percent_of_its_gap": 78, "steps": [{"from_charge": 2, "to_charge": 1, "G₀W₀'s_level_with_the_atoms_held_eV": 5.23, "r²SCAN's_relaxation_energy_eV": 0.52, "change_in_a_larger_supercell_eV": -0.01}, {"from_charge": 0, "to_charge": 1, "G₀W₀'s_level_with_the_atoms_held_eV": 2.86, "r²SCAN's_relaxation_energy_eV": 0.96, "change_in_a_larger_supercell_eV": 0.03}]}}}}, "HSE06": {"method": {"name": "HSE06 supercell at one k-point, with the atoms relaxed from where r²SCAN left them after a search in PBEsol, and corrected for its size, with r²SCAN's changes of energy in a larger supercell of 144 atoms", "program": "Our DFT code, after the semilocal runs in VASP 6.6.1, with our own scripts for the search, the relaxations and the size correction", "known_error": "As it's run here, against 9 measured levels of interstitials (all in Si or Ge), this method was 0.13 eV off on average, or 12% of the gap (28% at worst), where guessing mid-gap is 26% off. Any that it didn't find in the gap (2) count as at its edge. That missed our pass mark, since it lacked over a fifth of the levels. It gave no value for 1 more. The tests of the method as it's run here weren't blind: the calculation, and our rules for which values count, were refined after results on those cases had been seen, though nothing was fitted to them."}, "values": {"host_band_gap_eV": 5.29, "stable_charges": [2, 0], "further_charges_may_be_stable": true, "transition_levels": [{"charges": "+2/0", "above_valence_band_eV": 4.22, "below_conduction_band_eV": 1.06}]}}, "DD-RSH-CAM": {"method": {"name": "DD-RSH-CAM supercell at one k-point, with the atoms relaxed from where r²SCAN left them after a search in PBEsol, and corrected for its size, with r²SCAN's changes of energy in a larger supercell of 144 atoms", "program": "Our DFT code, after the semilocal runs in VASP 6.6.1, with our own scripts for the search, the relaxations and the size correction", "known_error": "As it's run here, against 9 measured levels of interstitials (all in Si or Ge), this method was 0.23 eV off on average, or 20% of the gap (54% at worst), and mostly too high, where guessing mid-gap is 26% off. Any that it didn't find in the gap (2) count as at its edge. That missed our pass mark, since it lacked over a fifth of the levels. It gave no value for 1 more. The tests of the method as it's run here weren't blind: the calculation, and our rules for which values count, were refined after results on those cases had been seen, though nothing was fitted to them."}, "values": {"host_band_gap_eV": 6.33, "stable_charges": [2, 0], "further_charges_may_be_stable": true, "transition_levels": [{"charges": "+2/0", "above_valence_band_eV": 4.98, "below_conduction_band_eV": 1.35}]}}}, "agreement": "The functionals r²SCAN, HSE06 and DD-RSH-CAM agree that this defect can turn positive (a donor level), and that it is stable at a charge of +2 and 0. A level counts here however deep it is, and needn't dope the crystal. Further charges may be stable in each. The one level that can be compared is (+2/0): r²SCAN, HSE06 and DD-RSH-CAM put it 79%, 80% and 79% of the way up their gaps, and differ by 1% of the gap. These results aren't independent: the hybrids start from r²SCAN's structures and spins, or from each other's, and try no other charge, and r²SCAN takes HSE06's band edges.", "formation_energy_from_the_elements_in_mid_gap": {"about": "The guest comes from its element at 0 K, and any atom that it replaces returns to its own, so no compound limits their chemical potentials. The Fermi level is in the middle of HSE06's gap, and each method has its own lowest charge there. The elements have r²SCAN's structures and magnetic orders in each method, but for weak moments and moves worth under 0.05 eV, and any change that r²SCAN found in a larger supercell is added in each. Unless it's noted otherwise, the r²SCAN and rev-vdW-DF2 values are VASP's, shifted by our DFT code's difference from it on single points in r²SCAN. The HSE06 value comes from the same code and supercells as its levels, with no dispersion forces. The rev-vdW-DF2 value comes from single points in VASP on r²SCAN's structures and spins, at each charge within 0.5 eV of the lowest in r²SCAN. HSE06's and rev-vdW-DF2's formation energies haven't been checked against measurements.", "r²SCAN": {"program": "VASP, shifted towards our DFT code", "charge": 2, "energy_eV": 1.37}, "HSE06": {"program": "our DFT code", "charge": 2, "energy_eV": 1.4, "by_charge_with_fermi_level_at_valence_band_top_eV": {"+2": -3.88, "0": 4.56}}, "rev-vdW-DF2": {"program": "VASP, shifted towards our DFT code", "charge": 2, "energy_eV": 1.6}, "agreement": {"on_the_sign": "they agree", "spread_eV": 0.23, "spread_as_percent_of_the_mean_size": 16}}, "explaining_quantities": {"about": "These are for the first supercell, and the charges that came out stable, except those whose energy is only an estimate. Each functional relaxes from the last one's structure, and stops once it's predicted to gain under 8 meV more (16 in r²SCAN, after its first step), so distances may be a few hundredths of an Å off its own minimum, or still the last one's. One k-point can split bonds that should be equal, by as much as 6% for a soft centre in a narrow gap, and so a splitting of that size doesn't show a real distortion. A guest's move off its site may be false too. Orbitals are Kohn–Sham ones at the supercell's one k-point, which misses the band edges, and count from that functional's own valence-band top with no correction for the cell's charge, so they aren't transition levels. The nearest atoms needn't all be bonded.", "host_band_edges_on_r²SCAN's_structure_with_the_mean_potentials_aligned": {"r²SCAN": {"valence_band_top_eV": 0.0, "conduction_band_bottom_eV": 4.15}, "HSE06": {"valence_band_top_eV": -0.7, "conduction_band_bottom_eV": 4.51}}, "host_static_permittivity_in_r²SCAN_principal_values": [16.5, 21.0, 22.8], "r²SCAN": {"moments_and_shares": "within VASP's atomic spheres", "by_charge": {"+2": {"no_atom_moved_in_this_functional": true, "nearest_atoms_Å": {"O": [1.94, 1.95, 2.06, 2.1, 2.11]}, "largest_move_of_a_host_atom_Å": 0.32, "the_cell's_moment_μB": 0, "highest_filled_orbital": {"eV": -0.03, "percent_on_the_guest": 8}, "lowest_empty_orbital": {"eV": 4.21, "percent_on_the_guest": 2}}, "0": {"no_atom_moved_in_this_functional": true, "nearest_atoms_Å": {"O": [1.93, 1.99, 2.29, 2.29]}, "largest_move_of_a_host_atom_Å": 0.37, "the_cell's_moment_μB": 0, "highest_filled_orbital": {"eV": 2.62, "percent_on_the_guest": 26}, "lowest_empty_orbital": {"eV": 4.29, "percent_on_the_guest": 0}}}}, "HSE06": {"moments_and_shares": "Hirshfeld's and Voronoi's, in our DFT code", "by_charge": {"+2": {"nearest_atoms_Å": {"O": [1.92, 1.95, 2.07, 2.08, 2.11]}, "largest_move_of_a_host_atom_Å": 0.33, "the_cell's_moment_μB": 0, "highest_filled_orbital": {"eV": -0.02, "percent_on_the_guest": 5}, "lowest_empty_orbital": {"eV": 5.38, "percent_on_the_guest": 2}}, "0": {"nearest_atoms_Å": {"O": [1.92, 1.99, 2.29, 2.3]}, "largest_move_of_a_host_atom_Å": 0.36, "the_cell's_moment_μB": 0, "highest_filled_orbital": {"eV": 3.02, "percent_on_the_guest": 27}, "lowest_empty_orbital": {"eV": 5.43, "percent_on_the_guest": 1}}}}, "DD-RSH-CAM": {"moments_and_shares": "Hirshfeld's and Voronoi's, in our DFT code", "by_charge": {"+2": {"nearest_atoms_Å": {"O": [1.9, 1.96, 2.03, 2.09, 2.11]}, "largest_move_of_a_host_atom_Å": 0.34, "the_cell's_moment_μB": 0, "highest_filled_orbital": {"eV": -0.07, "percent_on_the_guest": 2}, "lowest_empty_orbital": {"eV": 6.4, "percent_on_the_guest": 2}}, "0": {"nearest_atoms_Å": {"O": [1.9, 1.98, 2.25, 2.28]}, "largest_move_of_a_host_atom_Å": 0.3, "the_cell's_moment_μB": 0, "highest_filled_orbital": {"eV": 3.49, "percent_on_the_guest": 27}, "lowest_empty_orbital": {"eV": 6.46, "percent_on_the_guest": 1}}}}}, "structure": {"host": {"relaxed_in": "r²SCAN", "relaxed_by": "our DFT code", "cell": {"a": 5.153, "b": 5.225, "c": 5.33, "beta": 99.41}, "sites": [["Zr", "4e", 0.2239, 0.0421, 0.2903], ["O", "4e", 0.0504, 0.7427, 0.5221], ["O", "4e", 0.4311, 0.167, 0.6554]], "starting_structure": "a measured one from the Crystallography Open Database"}, "defect_in_r²SCAN": {"supercell_vectors_Å": [[6.014, -5.225, -5.27], [6.014, 5.225, -5.27], [3.43, 0.0, 10.51]], "the_16_nearest_atoms_from_the_guest_by_charge_Å": {"+2": [["O", 0.93, 1.54, -0.73], ["O", 0.32, -1.07, -1.6], ["O", 0.38, 0.61, 1.93], ["O", -0.15, -1.85, 0.98], ["O", -1.86, 0.94, 0.29], ["Zr", -1.53, -0.51, 1.94], ["Zr", 2.25, -0.04, -1.48], ["O", -2.51, -1.53, 0.12], ["Zr", -0.91, 2.65, -0.98], ["O", -1.51, 1.11, -2.34], ["Zr", -0.95, -2.69, -0.92], ["Zr", 1.65, 2.21, 1.3], ["O", 2.7, -1.48, 0.04], ["O", 3.19, 1.03, 0.27], ["O", -0.1, 3.23, 0.96], ["Zr", -3.13, -0.04, -1.35]], "0": [["O", 1.24, 1.48, -0.08], ["O", 0.94, -1.29, -1.2], ["O", -1.7, 1.19, 0.97], ["O", -1.08, 1.13, -1.68], ["Zr", -1.01, -0.45, 2.34], ["Zr", -0.54, -2.58, -0.22], ["Zr", 2.61, -0.04, -0.83], ["O", 0.17, -2.11, 1.74], ["O", 0.79, 0.64, 2.56], ["Zr", -0.56, 2.73, -0.32], ["Zr", -2.72, -0.03, -0.69], ["O", -2.31, -1.55, 0.76], ["O", -1.6, -1.54, -1.95], ["Zr", -0.05, -0.46, -3.01], ["O", 1.69, 0.61, -2.67], ["O", 3.1, -1.5, 0.65]]}}}, "notes": {"on all the methods": ["Charges from +2 to 0 were calculated, in a supercell of 72 atoms whose images lie 9.6 Å apart. There, at one mean-value k-point, away from Γ, VASP relaxed 41 defect structures with PBEsol, and then, with r²SCAN, the best at each charge that the defect held. A relaxation stops, often at its first step in the second functional, once it is predicted to gain under 4 meV more in the first or 8 meV in the second (16 after its first step), and that gain is counted. One that runs out of steps may have up to 50 meV left. The size correction (after Kumagai and Oba) uses a static permittivity of 17 to 23 by axis. Of the structures in PBEsol, 20 began from random places, at charges of +2, +1 and 0. Where PBEsol left other forms near the best there, the lowest few were relaxed in r²SCAN too. Last, four in PBEsol began from the best structure of a nearby charge. That stage found no clearly lower state that is counted. Since the first supercell's size can decide between close structures, one more of them, at a charge of +2, was relaxed in r²SCAN in a larger one too. No clearly lower state came of that.", "No run was made at a negative charge, since the search stops where PBEsol shows no level of the defect's own for more electrons, so such a state isn't ruled out.", "Only its likeliest places and some random ones were calculated, so a lower one may have been missed.", "A guest that takes a host atom's site, and leaves that atom between the others, can count as this defect too, but the search often misses such forms. The values aren't compared with those of the two as separate defects, which may cost less.", "Only the nearest neighbours are listed, so longer bonds may be left out.", "Every value leaves out spin–orbit coupling, which in r²SCAN hardly changes the host's gap.", "The host was relaxed with its symmetry kept. On a coarser k-mesh that both codes took, VASP's gap with the supercell's PAW files differs from our DFT code's in HSE06 by +0.003 eV (+0.1%), and in DD-RSH-CAM by +0.014 eV (+0.2%).", "DD-RSH-CAM's share of exact exchange comes from the electronic permittivity in r²SCAN, and wasn't made self-consistent. Fitted to the screening in the random-phase approximation on r²SCAN's bands, its inverse range is 1.47 Å⁻¹.", "The search can still miss a lower structure. In 91 settled defects of a random sample, twelve further random starting structures at each charge that they held lowered the least energy at some Fermi level by over 0.1 eV in 11, in r²SCAN's first supercell. The median of those falls was 0.4 eV (17% of the gap), and the largest 1.9 eV. Counting unstable charges too, 27 of 424 states fell by over 0.1 eV. This record's values include no such further random structures.", "To scale any error here, 0.1 eV is 1.9% of this crystal's gap in HSE06. The tests and other runs of ours that the methods' notes cite mostly used earlier builds of the programs."], "on r²SCAN": ["Aligned by the mean electrostatic potential, HSE06's valence-band top lies 0.70 eV below r²SCAN's, and its conduction-band bottom 0.36 eV above r²SCAN's, whose gap is 4.15 eV with the supercell's settings. Unless it is said below, a deep level stays put while those edges move, so its depth changes by that edge's shift.", "With r²SCAN, VASP also relaxed the states that are stable or nearly so in a larger supercell, of 144 atoms whose images lie 12.5 Å apart, and corrected them likewise. That changed their energies by −0.03 eV at +2, −0.04 eV at +1 and −0.01 eV at 0. The results include those changes, while the structures and the relaxation that follows a capture are the first cell's. Any other charge takes the change of the nearest one that was repeated. Counting from the valence-band top, the first cell alone gave (+2/0) at 4.08 eV.", "The level (+2/0) takes more than one electron at once (negative U), and there the charge +1 lies 0.30 eV higher.", "At a charge of +2, it has 5 O at 1.94 to 2.11 Å. At a charge of 0, it has 4 O at 1.93 to 2.29 Å.", "At a charge of 0 the defect can capture a hole from the valence-band top, which frees 3.79 eV. The atoms then move, by 2.0 amu^½ Å in mass-weighted distance, and give 0.96 eV to phonons, so the emission peaks at 2.83 eV. Of that relaxation, 0.31 eV is the correction for the cell's size, mostly for the ions' polarisation beyond it. The motion and its forces are only those within the cell. By the forces that set off that motion, the phonons' mean energy is 63 meV, and so the Huang–Rhys factor is 15. That makes the band 0.58 eV wide at half its height in the cold, and 0.63 eV at 300 K. The two states' parabolas cross 2.1 eV up, which is the classical barrier to capture without light. Any error in HSE06's gap passes into these energies. This capture is at the level (+1/0), 3.79 eV above the valence-band top and 1.41 eV below the conduction-band bottom. That isn't among the levels above, since the state at a charge of +1 misses being stable by 0.30 eV where it comes nearest. In that state, with one unpaired electron and 46% of the atoms' spin on one Zn and one Zr, it has 4 O at 1.92 to 2.27 Å. Stiff modes rule the phonons' mean energy, so the Huang–Rhys factor is a lower bound. The hole is taken from its band's edge, though by this method it first traps itself in this crystal, by 0.38 eV, which would lower the zero-phonon line by as much. In our tests of an earlier version of this method in GaN, emission peaks were 0.15 to 0.9 eV too low, or 4 to 26% of its gap.", "With the Fermi level less than 1.92 eV above the valence-band top its energy is below zero, so it would form until it had pushed the Fermi level back.", "HSE06 often makes so wide a gap too narrow, by a few tenths of an eV or, in the widest, by over 2 eV, so levels may lie further from one edge or both than is given, and one just inside the true gap may be missed. The edges' error also passes into the formation energies of charged states, and of those with a shallow or localised carrier.", "The chemical potentials rest on energies at 0 K in r²SCAN, by our DFT code, of the elements, the host and any competing phases, each relaxed within its symmetry and searched for lower magnetic states in small cells. Those phases were picked from lists of known and predicted crystals by earlier calculations and learned potentials' estimates, so one may have been missed. Unmeasured cells that seem to be only the host with a little of the guest weren't counted."], "on HSE06": ["Our DFT code then relaxed the perfect cell and three of the defect's structures in HSE06, on the same lattice. The perfect cell's atoms moved by up to 0.01 Å, which gained 0.04 eV, and the defect's structures were given the same moves beforehand. The valence-band top and the gap of 5.29 eV are HSE06's by our DFT code for the crystal's own cell, whose atoms were relaxed likewise, but on a k-mesh and with its symmetry kept. That widened the gap by 0.08 eV.", "At each structure's end our DFT code searched for a lower electronic state, with the net spin free. The atoms were held in that search, so it can miss a state that is lower only once they have moved. For the states that count it found none more than 0.03 eV lower.", "With r²SCAN, VASP also relaxed the states that are stable or nearly so in a larger supercell, of 144 atoms whose images lie 12.5 Å apart, and corrected them likewise. That changed their energies by −0.03 eV at +2, −0.04 eV at +1 and −0.01 eV at 0. HSE06 wasn't run in that cell, and its energies at those charges are given the same changes. Any other charge takes the change of the nearest one that was repeated.", "As the Fermi level rises through the gap, the defect's charge goes from +2 to 0. (+2/0) lies 4.22 eV above the valence-band top and 1.06 eV below the conduction-band bottom. It takes more than one electron at once (negative U), and there the charge +1 lies 0.31 eV higher. No negative state was found to be stable in the gap.", "Counting from the valence-band top, the study from r²SCAN's energies, in HSE06's gap of 5.21 eV on r²SCAN's structure, has (+2/0) at 4.09 eV.", "At a charge of +2, it has 5 O at 1.92 to 2.11 Å. At a charge of 0, it has 4 O at 1.92 to 2.30 Å.", "The defect's own relaxation in HSE06 gained 0.02 eV at +2, 0.02 eV at +1 and 0.02 eV at 0.", "The following capture's numbers are only for information, and aren't settled, since one of its two states isn't counted as stable. At a charge of 0 the defect can capture a hole from the valence-band top, which frees 3.91 eV. The atoms then move, by 2.1 amu^½ Å in mass-weighted distance, and give 1.11 eV to phonons, so the emission peaks at 2.80 eV. Of that relaxation, 0.33 eV is the correction for the cell's size, mostly for the ions' polarisation beyond it. The motion and its forces are only those within the cell. By the forces that set off that motion, the phonons' mean energy is 65 meV, and so the Huang–Rhys factor is 17. That makes the band 0.63 eV wide at half its height in the cold, and 0.69 eV at 300 K. The two states' parabolas cross 1.8 eV up, which is the classical barrier to capture without light. Any error in HSE06's gap passes into these energies. This capture is at the level (+1/0), 3.91 eV above the valence-band top and 1.38 eV below the conduction-band bottom. That isn't among the levels above, since the state at a charge of +1 misses being stable by 0.31 eV where it comes nearest. In that state, with one unpaired electron and 45% of the atoms' spin on one Zn and one Zr, it has 4 O at 1.90 to 2.27 Å.", "HSE06 often makes so wide a gap too narrow, by a few tenths of an eV or, in the widest, by over 2 eV, so levels may lie further from one edge or both than is given, and one just inside the true gap may be missed."], "on DD-RSH-CAM": ["Our DFT code then relaxed the perfect cell and three of the defect's structures in DD-RSH-CAM, on the same lattice. The perfect cell's atoms moved by up to 0.06 Å, which gained 0.17 eV, and the defect's structures were given the same moves beforehand. The valence-band top and the gap of 6.33 eV are DD-RSH-CAM's by our DFT code for the crystal's own cell, whose atoms were relaxed likewise, but on a k-mesh and with its symmetry kept. That widened the gap by 0.17 eV. DD-RSH-CAM's share of exact exchange falls from 100% at short range to 21% at long range, which is the inverse of the crystal's electronic permittivity, and is half way between at 0.3 Å. Where a band edge is made of d levels whose shell isn't full, DD-RSH-CAM's gap can be far too wide: by 1 to 3 eV in the monoxides from MnO to NiO (Liu et al., 2020, J. Phys.: Condens. Matter 32, 015502). In our tests it is 0.7 eV too wide in TiO₂, whose shell is empty, and in LiCoO₂, whose cobalt has no moment, it is 6.5 eV where HSE06 gives 4.2.", "At each structure's end our DFT code searched for a lower electronic state, with the net spin free. The atoms were held in that search, so it can miss a state that is lower only once they have moved. For the states that count it found none more than 0.03 eV lower.", "With r²SCAN, VASP also relaxed the states that are stable or nearly so in a larger supercell, of 144 atoms whose images lie 12.5 Å apart, and corrected them likewise. That changed their energies by −0.03 eV at +2, −0.04 eV at +1 and −0.01 eV at 0. DD-RSH-CAM wasn't run in that cell, and its energies at those charges are given the same changes. Any other charge takes the change of the nearest one that was repeated.", "As the Fermi level rises through the gap, the defect's charge goes from +2 to 0. (+2/0) lies 4.98 eV above the valence-band top and 1.35 eV below the conduction-band bottom. It takes more than one electron at once (negative U), and there the charge +1 lies 0.29 eV higher. No negative state was found to be stable in the gap.", "Counting from the valence-band top, the study from r²SCAN's energies, in HSE06's gap of 5.2 eV, has (+2/0) at 4.09 eV. That puts (+2/0) 1.12 eV below HSE06's conduction-band bottom.", "At a charge of +2, it has 5 O at 1.90 to 2.11 Å. At a charge of 0, it has 4 O at 1.90 to 2.28 Å.", "The defect's own relaxation in DD-RSH-CAM gained 0.05 eV at +2, 0.06 eV at +1 and 0.07 eV at 0.", "The following capture's numbers are only for information, and aren't settled, since one of its two states isn't counted as stable. At a charge of 0 the defect can capture a hole from the valence-band top, which frees 4.68 eV. The atoms then move, by 2.2 amu^½ Å in mass-weighted distance, and give 1.13 eV to phonons, so the emission peaks at 3.56 eV. Of that relaxation, 0.33 eV is the correction for the cell's size, mostly for the ions' polarisation beyond it. The motion and its forces are only those within the cell. By the forces that set off that motion, the phonons' mean energy is 67 meV, and so the Huang–Rhys factor is 17. That makes the band 0.65 eV wide at half its height in the cold, and 0.70 eV at 300 K. The two states' parabolas cross 2.8 eV up, which is the classical barrier to capture without light. Any error in DD-RSH-CAM's gap passes into these energies. This capture is at the level (+1/0), 4.68 eV above the valence-band top and 1.64 eV below the conduction-band bottom. That isn't among the levels above, since the state at a charge of +1 misses being stable by 0.29 eV where it comes nearest. In that state, with one unpaired electron and 47% of the atoms' spin on one Zr and one Zn, it has 4 O at 1.89 to 2.23 Å."]}, "run_times": ["HSE06 single point, with a search for lower states, in our DFT code, 2 runs (72 to 73 atoms): 16 to 20 s each on one H200.", "HSE06 relaxation, with a search for lower states, in our DFT code, 4 runs (72 to 73 atoms): 17 to 31 s each on one H200.", "HSE06 band edges of the host in our DFT code (12 atoms): 12 s on 16 vCPUs (AMD EPYC).", "HSE06 relaxation of the host's own cell in our DFT code (12 atoms): 41 s on 8 vCPUs (AMD EPYC).", "HSE06 band edges of the host in our DFT code (12 atoms): 31 s on 8 vCPUs (Intel Xeon).", "DD-RSH-CAM single point, with a search for lower states, in our DFT code, 2 runs (72 to 73 atoms): 24 to 27 s each on one H200.", "DD-RSH-CAM relaxation, with a search for lower states, in our DFT code, 4 runs (72 to 73 atoms): 20 to 35 s each on one H200.", "DD-RSH-CAM band edges of the host in our DFT code (12 atoms): 20 s on 16 vCPUs (AMD EPYC).", "DD-RSH-CAM relaxation of the host's own cell in our DFT code (12 atoms): 230 s on 8 vCPUs (Intel Xeon).", "DD-RSH-CAM band edges of the host in our DFT code (12 atoms): 51 s on 8 vCPUs (AMD EPYC).", "HSE06 single point of a reference in our DFT code (2 atoms): 28 s on 8 vCPUs (AMD EPYC).", "r²SCAN single point, with a search for lower states, in our DFT code, 3 runs (72 to 73 atoms): 32 to 62 s each on 8 vCPUs (AMD EPYC).", "r²SCAN single point of a reference in our DFT code (2 atoms): 6 s on 8 vCPUs (AMD EPYC).", "G₀W₀ of the host in our DFT code (12 atoms): 22 s on 16 vCPUs (AMD EPYC).", "G₀W₀ of a doped supercell in our DFT code, 2 runs (73 atoms): 60 to 65 s each on 16 vCPUs (Intel Xeon)."]}